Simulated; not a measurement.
{"formula": "HoNbO4", "space_group": "C2/c", "property": "Seebeck coefficient against doping and temperature", "of": {"carriers": "electrons"}, "method": {"name": "Boltzmann equation at a constant relaxation time, on HSE06's bands without spin–orbit coupling, as our own script fitted them to its levels and r²SCAN's", "program": "Our DFT code and BoltzTraP2 26.3.1", "known_error": "In our only tests with gaps over 1 eV in r²SCAN, on three oxides and TiCoSb, whose gaps reach 2.2 eV, it fell short of all 14 measured coefficients, typically by a third. Those tests were with spin–orbit coupling."}, "notes": ["BoltzTraP2 interpolated the bands from 328 k-points that symmetry leaves distinct, and misses further points near the edges by about 2 meV.", "Each mass is that of one parabolic band with as many electrons and the same conductivity or Seebeck coefficient.", "The values without an axis are for grains of all orientations side by side. In so low a symmetry the axes are the conductivity's principal ones, which are found anew at each doping and temperature.", "While one sign of carrier conducts, the coefficient depends on how the relaxation time changes with energy, and not on its length. The second set of values has scattering in proportion to the density of states, which in doped crystals missed measurements by more, nearly always falling short, and sometimes had the wrong sign.", "Doping only moves the Fermi level in the static crystal's bands, which is crude at 10²¹ per cm³. Phonon drag and polarons are left out, and whether the crystal can be so doped or so heated isn't calculated.", "The remaining notes are on the crystal's structure and ground state.", "Ho is calculated as trivalent, with its 4f electrons held in the core, so their moment and levels are left out. Its PAW file is pslibrary's, regenerated with an added f projector that was set by agreement with VASP.", "The gap in r²SCAN is usually too narrow, but the 4f levels that are left out, above all Pr's and Tb's, can really lie inside a wide gap, and make the real one narrower still."], "caution": "Some of these results are doubtful; see the notes after them.", "values": {"net_doping_per_cm3": [1e+18, 1e+19, 1e+20, 1e+21], "seebeck_coefficient_microvolt_per_K": {"300 K": [-663, -465, -271, -110], "600 K": [-758, -560, -363, -177], "900 K": [-805, -607, -409, -215]}, "seebeck_coefficient_with_scattering_by_density_of_states_microvolt_per_K": {"300 K": [-599, -402, -210, -58], "600 K": [-693, -495, -298, -117], "900 K": [-746, -548, -350, -160]}, "seebeck_coefficient_by_axis_microvolt_per_K": {"best conducting": {"300 K": [-660, -462, -268, -113], "600 K": [-760, -562, -365, -181], "900 K": [-807, -609, -411, -217]}, "second": {"300 K": [-669, -471, -278, -116], "600 K": [-764, -566, -369, -182], "900 K": [-809, -610, -412, -218]}, "third": {"300 K": [-660, -462, -267, -91], "600 K": [-736, -538, -340, -150], "900 K": [-787, -588, -391, -198]}}, "conductivity_over_relaxation_time_1e18_per_ohm_m_s": {"300 K": [0.016, 0.16, 1.6, 14], "600 K": [0.013, 0.13, 1.3, 12], "900 K": [0.01, 0.1, 1.0, 9.6]}, "conductivity_over_relaxation_time_by_axis_1e18_per_ohm_m_s": {"best conducting": {"300 K": [0.026, 0.26, 2.5, 22], "600 K": [0.021, 0.21, 2.1, 19], "900 K": [0.017, 0.17, 1.6, 15]}, "second": {"300 K": [0.016, 0.16, 1.5, 14], "600 K": [0.013, 0.13, 1.3, 12], "900 K": [0.011, 0.11, 1.1, 10]}, "third": {"300 K": [0.0077, 0.077, 0.76, 6.4], "600 K": [0.0056, 0.056, 0.55, 4.6], "900 K": [0.004, 0.04, 0.39, 3.5]}}, "fermi_level_above_the_conduction_band_bottom_eV": {"300 K": [-0.13, -0.07, -0.01, 0.08], "600 K": [-0.33, -0.21, -0.09, 0.05], "900 K": [-0.56, -0.38, -0.2, 0.0]}, "conductivity_mass_in_electron_masses": {"300 K": [1.7, 1.7, 1.7, 2.0], "600 K": [2.1, 2.1, 2.2, 2.4], "900 K": [2.7, 2.7, 2.7, 2.9]}, "seebeck_mass_in_electron_masses": {"300 K": [3.7, 3.7, 3.7, 4.1], "600 K": [3.9, 3.9, 3.9, 3.9], "900 K": [3.7, 3.7, 3.7, 3.6]}, "highest_power_factor_over_relaxation_time_1e10_W_per_m_K2_s": {"300 K": 17, "600 K": 37, "900 K": 44}, "doping_at_that_power_factor_per_cm3": {"300 K": 7e+20, "600 K": 1e+21, "900 K": 1e+21}, "seebeck_coefficient_at_that_power_factor_microvolt_per_K": {"300 K": -127, "600 K": -177, "900 K": -215}, "gap_of_these_bands_eV": 5.24}, "structure": {"cell": {"a": 7.057, "b": 10.915, "c": 5.078, "beta": 131.96}, "sites": [["Ho", "4e", 0, 0.1283, 0.25], ["Nb", "4e", 0, 0.6088, 0.25], ["O", "8f", 0.162, 0.2888, 0.662], ["O", "8f", 0.2484, 0.4677, 0.2034]], "relaxed_in": "r²SCAN", "starting_structure": "a calculated one from the Materials Project"}, "ground_state": {"method": "r²SCAN", "program": "our DFT code", "energy_above_hull_meV_per_atom": 0, "magnetic_order_without_4f_moments": "none"}, "notes_on_the_results": {"notes": ["The bands are r²SCAN's, corrected by a fit to HSE06's own levels at 64 k-points. Near the edges the fit misses a point that is left out of it by about 4 meV, on average.", "The bands have a gap of 5.24 eV, against a gap of 4.15 eV in r²SCAN. The 4f electrons of Ho are held in the core. That leaves out their moments, which would scatter the carriers, and their levels, which may lie in the gap and trap them.", "Within 0.3 eV of their bottom, the conduction bands have minima at a point near k = (0.07, 0, 0.4) (2 valleys), at the zone-boundary point k = (0, 1, 0) (one valley, 0.01 eV higher) and at a point near k = (0.4, 1, −0.21) (2 valleys, 0.29 eV higher). Here k is in the reciprocal axes of the conventional cell. Valleys with a barrier of under 15 meV between them count as one.", "These bands leave out spin–orbit coupling, which our DFT code can't give with the PAW files that we made to hold 4f in the core. It would change the coefficient wherever it splits or moves a band's edge. In VASP's r²SCAN, the bands have a gap of 4.12 eV with it, and a gap of 4.12 eV without.", "The highest power factor is sought among the dopings of 10¹⁷ to 10²¹ per cm³ that give the coefficient the carriers' own sign, and leave the Fermi level within 0.5 eV of the gap. At 600 and 900 K it is still rising at one of those limits."]}, "run_times": {"this_property": ["Our DFT code, r²SCAN single point with band energies, 3 runs (12 atoms, 75 k-points): from 13 s (bands at 16 k-points) to 21 s (bands at 88 k-points) on 4 vCPUs (Intel Xeon), summing to 54 s.", "Our DFT code, r²SCAN single point with band energies (12 atoms, 75 k-points, bands at 251 k-points): 12 s on 16 vCPUs (Intel Xeon).", "Gaussian-process model of a hybrid's correction to the bands, 3 runs: 2 s each on 4 vCPUs (AMD EPYC), summing to 6 s.", "Our DFT code, HSE06 single point with band energies, 2 runs (12 atoms, 45 k-points, light settings): 2.5 min (bands at 20 k-points) and 4.7 min (bands at 28 k-points) on 16 vCPUs (Intel Xeon).", "BoltzTraP2, band interpolation and Boltzmann transport (12 atoms, 11 bands, 328 irreducible k-points): 8 s on 4 vCPUs (AMD EPYC).", "BoltzTraP2, band interpolation and search for valleys (12 atoms, 11 bands, 328 irreducible k-points): 4 s on 4 vCPUs (AMD EPYC).", "Together these used 2.1 vCPU-hours."]}}